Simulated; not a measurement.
{"formula": "K6HBr5", "space_group": "C2/m", "property": "orbital make-up of the electronic states", "method": {"name": "r²SCAN+rVV10, with Löwdin's projections of the states", "program": "our DFT code", "known_error": "In our tests on 61 crystals, our DFT code and VASP agreed within 0.05 eV on a centre and 1 point on a share nine times in ten, but another choice of orbitals often changes a share by 10 to 60% of itself, and typically moves a centre by 0.1 eV, or by 0.3 for an early metal's d and 0.7 for a metal's p."}, "notes": ["Our DFT code projects the states on free atoms' orbitals, made orthogonal by Löwdin's method, and our own script averages over energy, so counts and shares are approximate.", "A shell's centre is the mean energy of the middle 80% of its filled states, over all its element's atoms, and its marks are the means around their 10% and 90% points. Its count includes its share of the bonds, so a formally empty shell has one too.", "Energies are from the valence-band top, and states are counted down to −12 eV, or −17 for K 3p and Br 4p. A shell may have gaps between its marks, so its centre is a mean and needn't be a level. Weight in a distant band can pull a mark far out, and the centre too.", "The shares of the highest filled and the lowest empty state are means over any states that are degenerate with them. Those within 0.3 eV can differ, since a flatter band nearby can outweigh that state.", "These states are calculated without spin–orbit coupling, which would split Br 4p.", "The remaining notes are on the crystal's structure and ground state.", "The gap in r²SCAN+rVV10 is typically 20 to 30% too narrow, by our tests."], "caution": "Some of these results are doubtful; see the notes after them.", "structure": {"cell": {"a": 7.888, "b": 13.649, "c": 7.876, "beta": 109.56}, "sites": [["K", "4i", 0.2343, 0, 0.7591], ["K", "8j", 0.2373, 0.1577, 0.2393], ["H", "2a", 0, 0, 0], ["Br", "2d", 0, 0.5, 0.5], ["Br", "4g", 0, 0.334, 0], ["Br", "4h", 0, 0.1715, 0.5]], "relaxed_in": "r²SCAN+rVV10", "starting_structure": "a calculated one from the Alexandria database"}, "values": {"filled_shells": {"K 3p": {"electrons_per_atom": 6.0, "centre_eV": -12.81, "lower_mark_eV": -12.9, "upper_mark_eV": -12.6}, "H 1s": {"electrons_per_atom": 1.6, "centre_eV": -0.03, "lower_mark_eV": -0.1, "upper_mark_eV": 0.0}, "Br 4p": {"electrons_per_atom": 5.8, "centre_eV": -1.89, "lower_mark_eV": -2.4, "upper_mark_eV": -1.5}}, "shares_within_0.3_eV_of_the_valence_band_top_percent": {"H 1s": 78, "Br 4p": 5, "the rest": 17}, "shares_within_0.3_eV_of_the_conduction_band_bottom_percent": {"H 1s": 7, "Br 4p": 3, "the rest": 90}, "shares_of_the_highest_filled_state_percent": {"H 1s": 78, "Br 4p": 5, "the rest": 17}, "shares_of_the_lowest_empty_state_percent": {"H 1s": 15, "the rest": 85}}, "ground_state": {"method": "r²SCAN+rVV10", "program": "our DFT code", "energy_above_hull_meV_per_atom": 18, "magnetic_order": "none"}, "notes_on_the_results": {"notes": ["The highest energy at which K 3p holds most of the states is −12.50 eV, and the next band begins 9.90 eV above that.", "The rest of the states lies in shells that aren't named, such as most elements' outer s, or in no orbital, as between the atoms. At the conduction-band bottom it is so large that the named shells are a poor description. Most metals' empty p shells aren't projected on, so their neighbours' counts and shares take in part of that weight."]}, "run_times": {"this_property": ["Our DFT code, r²SCAN+rVV10 single point with density of states (12 atoms, 4×4×4 k-mesh, 648-point k-mesh for the density of states): 32 s on 16 vCPUs (AMD EPYC)."]}}